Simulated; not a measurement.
{"fragment": "CH3O", "formula": "CH3O", "covered_by": "F*, 14 in the cell, or 12.8 a nm²", "face": "Ir(211)", "about": "Part of a network of reactions for the thermal atomic layer deposition of Ir on itself. The slab was cut from the crystal at rev-vdW-DF2's lattice (a = 3.859 Å), and is 8.5 Å thick, with its lowest 50% of atoms held. It has (111) terraces three atoms wide, between (100) steps. In rev-vdW-DF2's tests of this slab with Cl, CO and an adatom, a finer k-mesh than the energies' moved an energy of adsorption by up to 0.008 eV (0.4%), a wider cell (where the site was the same) by 0.009 eV (0.5%), and more held layers by 0.02 eV (1.2%), where the percentages are of those energies' mean size.", "method": "Plane-wave PAW DFT in our DFT code. rev-vdW-DF2 made the structures and vibrations, from starts that learned potentials proposed, and r²SCAN+rVV10, optB88-vdW and RPBE are single points on those structures. optB88-vdW is close kin to rev-vdW-DF2, so their agreement shows little. RPBE has no dispersion, so it binds large fragments too weakly, to the slab and to each other. A star marks what is adsorbed. Energies are electronic, with no zero-point energy unless they say so. PET-MAD ran with D3 dispersion. The slab is Ir72, with its lowest 36 atoms held, in a cell of 1.09 nm² by 25 Å, with a dipole correction. Its k-mesh is 2×2 shifted for structures and 3×3 shifted for energies, which are extrapolated from a Gaussian smearing of 0.2 eV. Each energy had a search for lower electronic states. rev-vdW-DF2's also tested for a magnet, and the other methods have spin only where it found one. In a bond or a structure the slab's atoms are marked (s) and the layer's (l), and z is from the slab's highest atom under the layer alone. Atoms count as bonded within 1.22 times the sum of their covalent radii plus 0.1 Å, and hollows of different stacking aren't told apart. Wavenumbers are with the slab held still, so by the reduced mass the stretch of a bond to one of its atoms is too low, by up to about half where that atom is much the lighter. The layer is held still too, so the stretch of a heavy atom's bond to one of its light atoms can be several times too low. The layer's copies are spectators, and whatever the equation names is added to them. Every structure has that same count, which stay whole on the slab but are arranged anew, and its energy is taken against the layer alone, as its own search arranged it, which needn't be the lowest way. What is added can squeeze the spectators into the rest of a small cell, which can cost more than on a wide face at this coverage. Only a metal atom that is added, bare or in a complex, may bond to spectators, and not if one of its ligands is their like. Any other bond to one counts as another species, and so as another step. Whether such a layer would form, or last at a process's temperature, isn't tested here.", "the_layer_alone_in_rev-vdW-DF2": {"copies_by_their_bonds": {"F to 2 Ir": 8, "F to 1 Ir": 6}}, "known_errors": ["Against 9 binding energies of H, O and small molecules on Ru, Rh and Ir, derived from measurements, the mean absolute error was 0.33 eV (29% of the mean size) in rev-vdW-DF2, 0.49 (43%) in r²SCAN+rVV10, 0.33 (29%) in optB88-vdW and 0.29 (25%) in RPBE. In rev-vdW-DF2, all of them were too strong. RPBE's error is mostly that of NH₃ and two alkanes, which it binds too weakly or not at all. In rev-vdW-DF2, 7 differences between them of over 0.2 eV (0.61 on average) were 25% off, and 100% had the right sign. So rev-vdW-DF2 missed our pass mark (0.2 eV and 25%, with differences under 50% off and 85% right in sign). Trends between faces are barely tested. No measured case had a halogen, a precursor or a large ligand, or was on Mo or a compound.", "That check is of clean faces. Among spectators only two values were checked, water's binding among O on Ru and CO's barrier to burning among O on Rh (with 0.44 of a layer, against the measured 0.5), and the mean absolute error was 0.18 eV (20% of the mean size) in rev-vdW-DF2, 0.33 (37%) in r²SCAN+rVV10, 0.18 (21%) in optB88-vdW and 0.27 (30%) in RPBE. These are too few for a pass.", "A lower arrangement may exist. A fragment that is no step's reactant has seldom had such a start.", "Of 161 random states and tops on covered faces, a search twice as long from another seed found one lower by over 0.1 eV for 29 (18%), by 1.12 eV at most, and only a higher one for 25. It found one for 1 of the 2 that had none.", "In 14 random cases with no spin in the narrower cells, VASP's r²SCAN+rVV10 gave the saddles' heights over their two ends within 0.008 eV of this program's on average (1.0% of their mean size), and 0.04 eV at worst."], "search": "The learned potential PET-MAD relaxed 68 starts, and then 32 changes to the lowest. Some were set aside, as it bonded to a spectator (13 starts); it broke up (2 starts). Another learned potential relaxed the lowest again. DFT relaxed 4 of the proposed structures.", "reaction": "CH4(g) + H2O(g) → CH3O* + 1.5 H2(g)", "its_energy_eV": {"covered": {"rev-vdW-DF2": 1.02, "r²SCAN+rVV10": 0.92, "optB88-vdW": 0.94, "RPBE": 2.05, "range": "1.13 eV, 92% of their mean size (0.10 eV without RPBE)", "signs": "agree"}, "clean": {"rev-vdW-DF2": 0.26, "r²SCAN+rVV10": 0.21, "optB88-vdW": 0.18, "RPBE": 0.98}}, "rise_from_the_clean_face_eV": {"rev-vdW-DF2": 0.76, "r²SCAN+rVV10": 0.71, "optB88-vdW": 0.76, "RPBE": 1.07, "range": "0.36 eV, 44% of their mean size (0.05 eV without RPBE)", "signs": "agree"}, "in_rev-vdW-DF2": {"bonded": "O to 2 Ir", "bonded_on_the_clean_face": "O to 2 Ir", "bonds_to_the_slab_Å": {"O5–Ir(s)": [2.02, 2.05]}, "own_bonds_Å": {"C1–H2": 1.1, "C1–H3": 1.1, "C1–H4": 1.1, "C1–O5": 1.45}, "bader_charge_e": -0.18, "bader_charges_e": {"C1": 0.39, "H2": 0.11, "H3": 0.08, "H4": 0.08, "O5": -0.85}, "work_function_eV": {"the_layer_alone": 7.7, "with_it": 7.04}, "wavenumbers_cm-1": "92 125 151 228 398 435 902 1114 1120 1394 1409 1417 2948 3042 3051", "to_the_nearest_spectators_Å": ["H2–F(l) 2.07", "O5–F(l) 2.69", "O5–F(l) 2.75"], "structure_Å": "C1 0.00 0.00 2.63; H2 0.62 0.82 2.25; H3 0.60 -0.72 3.21; H4 -0.84 0.37 3.24; O5 -0.60 -0.75 1.54; Ir(s) 0.46 -1.58 -0.01; Ir(s) -1.49 0.10 -0.06; F(l) 1.69 2.04 0.97; F(l) 1.46 -2.47 1.56; F(l) -2.29 -2.84 1.02"}, "run_times": ["a search for a fragment's layers with the learned potential PET-MAD (98 atoms): 3,313 s on 16 vCPUs (AMD EPYC).", "anneals by molecular dynamics, and relaxations with a learned potential, and not DFT (86 atoms): 99 s on one shared H100.", "relaxations with a learned potential, and not DFT, 2 runs (86 to 91 atoms): 2 s each on one shared H100.", "rev-vdW-DF2 relaxation of a slab in our DFT code, 9 runs (86 to 91 atoms): 66 to 350 s each on 16 vCPUs (AMD EPYC, Intel Xeon).", "rev-vdW-DF2 single point on a slab in our DFT code, with a search for lower electronic states, 3 runs (86 to 91 atoms): 36 to 596 s each on 16 vCPUs (AMD EPYC, Intel Xeon).", "a search for a fragment's poses with the learned potential PET-MAD (77 atoms): 185 s on 16 vCPUs (Intel Xeon).", "a search for a fragment's poses among spectators with the learned potential PET-MAD (91 atoms): 625 s on 16 vCPUs (Intel Xeon).", "r²SCAN+rVV10 single point on a slab in our DFT code, with a search for lower electronic states, 2 runs (86 to 91 atoms): 187 to 511 s each on 16 vCPUs (AMD EPYC, Intel Xeon).", "optB88-vdW single point on a slab in our DFT code, with a search for lower electronic states, 2 runs (86 to 91 atoms): 60 to 157 s each on 16 vCPUs (AMD EPYC, Intel Xeon).", "RPBE single point on a slab in our DFT code, with a search for lower electronic states, 2 runs (86 to 91 atoms): 53 to 74 s each on 16 vCPUs (AMD EPYC).", "rev-vdW-DF2 force constants of an adsorbate by finite differences in our DFT code (91 atoms): 1,465 s on 16 vCPUs (Intel Xeon)."]}